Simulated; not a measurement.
{"title": "Diffusion of Co through NbAl₃, by Al vacancies", "series": ["Co in intermetallic compounds, on a host atom's site", "Guests in NbAl₃, on the Al site"], "method": "Plane-wave PAW DFT in our DFT code, in a neutral periodic cell of the ideal crystal, of fixed size, at 0 K, with no zero-point energy or spin–orbit coupling. The learned potential PET-OMat-S 1.0 proposed starting structures, and gives none of the values. r²SCAN relaxed them with quicker settings: a 2×2×2 k-mesh, a smearing of 0.2 eV, coarser grids, larger cores for a host's late metals, and plane waves that fade out around 390 eV. r²SCAN's energies are single points at those structures, on a 6×6×5 mesh (interpolated from a coarser one) with that cutoff at 510 eV and a search for lower electronic and magnetic states, and are extrapolated from a smearing of 0.1 eV to none. PBEsol, RPBE and optB86b-vdW gave single points on the coarse mesh, with spin only where r²SCAN has moments and with those structures stretched to each one's own lattice, and take r²SCAN's correction for the mesh.", "search": "The potential found 23 forms and tried 88 paths between them. r²SCAN then made 17 relaxations, screened the saddles that could matter by single points, and made 8 climbing-image elastic bands, from bent starts. No saddle's vibrations were calculated. The search allows one vacancy, within 5.2 Å of the guest, and at most one host atom on a wrong site, so it leaves out clusters of vacancies. This is diffusion through the perfect lattice, while in a real film grain boundaries are often much faster.", "definitions": "The migration barrier is the highest saddle of the lowest path found on which the guest can travel without end, over the defect's lowest form. The pair has to travel as a whole, so the vacancy must also get round the guest, or leave it and come back. A binding energy is positive where the two attract. The activation energies are the highest saddle over the lone guest on its site, with and without the cost of making the vacancy, and hold at low temperature while few guests are paired. But where a vacancy costs less than the binding energy, most guests on these sites are paired in equilibrium, so the one with equilibrium vacancies counts from the pair, and equals the migration barrier. Clusters aren't allowed for. A guest that prefers another sort of site has to pay that difference too. A removed host atom goes to a reservoir at either of two limits. Each is where the host meets that pure element (body-centred cubic Nb; face-centred cubic Al) or, if that comes first, where the other element's vacancies cost nothing. Each method has its own limits, which are named as in r²SCAN. These are outer bounds, which ignore antisites, the host's other compounds and any that the guest would form. A relaxation volume is by how much the defect would swell the crystal at a fixed shape (which the bulk modulus also assumes), and directions are on the conventional cell's three axes.", "known_errors": "Against measurements, the main method's activation energies with equilibrium vacancies, taken at a pure element's chemical potential or midway between the two and not at these records' narrower limits, were 51% off on average (2.25 eV, and at worst 101% too high, for Mo in MoSi₂) for 10 cases in TiC, ZrC, NbC, NiAl, MoSi₂, TiSi₂, CoSi₂ and TiN, and 9 were too high. That misses our mark for the values. The other functionals erred alike. The cell's size and the search's limits explain a part. The rest, which wasn't tested, is probably that real samples are off stoichiometry, and diffuse by clusters of defects or along boundaries. So diffusion in a real film may be many decades faster. The barrier wasn't checked apart from the other terms. In tests, a final mesh 1.6 times as dense moved 9 barriers by 0.01 eV on average (0.4% of their size, and 0.03 eV at most), and 21 vacancies' formation energies by 0.03 eV on average (1.4% of their size, and 0.13 eV at most). Cells of twice the size moved 14 barriers by 0.09 eV on average (3.0% of their size, and 0.39 eV at most), and 12 vacancies' formation energies by 0.07 eV on average (2.3% of their size, and 0.29 eV at most). VASP in our DFT code's place moved 7 barriers by 0.01 eV on average (0.3% of their size, and 0.02 eV at most), and 4 vacancies' formation energies by 0.01 eV on average (0.3% of their size, and 0.02 eV at most). The search can miss a lower path or form. Of 53 routes that a test searched again, twice as hard and with other potentials, 4 ended with a saddle or a resting form over 0.1 eV lower, and 2 with one that much higher, by up to 23% of the barrier. Binding energies are less sure in proportion. The denser mesh moved 7 of them by 0.03 eV on average (9% of their size, and 0.06 eV at most), and the larger cells moved 10 by 0.04 eV (10%, and 0.14 eV at most).", "host": {"name": "NbAl₃", "structure": "TiAl₃ type", "space_group": "I4/mmm (139)", "r²SCAN lattice constants, Å": [3.835, 3.835, 8.579], "r²SCAN bulk modulus, GPa": 136, "supercell": "108 sites, at least 11.5 Å from their images", "formation energy, eV per atom": {"r²SCAN": -0.48, "PBEsol": -0.42, "RPBE": -0.42, "optB86b-vdW": -0.42}, "r²SCAN mean Bader charges, e": {"Nb": -0.59, "Al": 0.19}, "r²SCAN chemical potentials, in eV from the pure elements'": {"Nb-rich": {"Nb": 0.0, "Al": -0.64}, "Al-rich": {"Nb": -1.93, "Al": 0.0}}}, "values": {"migration barrier, eV": {"r²SCAN": 1.28, "PBEsol": 1.33, "RPBE": 1.2, "optB86b-vdW": 1.25}, "vacancy's formation energy, eV": {"against pure Al": {"r²SCAN": 2.42, "PBEsol": 2.29, "RPBE": 2.06, "optB86b-vdW": 2.18}, "Nb-rich": {"r²SCAN": 1.78, "PBEsol": 1.73, "RPBE": 1.5, "optB86b-vdW": 1.62}, "Al-rich": {"r²SCAN": 2.42, "PBEsol": 2.29, "RPBE": 2.06, "optB86b-vdW": 2.18}}, "activation energy with equilibrium vacancies, eV": {"Nb-rich": {"r²SCAN": 3.18, "PBEsol": 3.16, "RPBE": 2.8, "optB86b-vdW": 2.97}, "Al-rich": {"r²SCAN": 3.82, "PBEsol": 3.73, "RPBE": 3.36, "optB86b-vdW": 3.53}}, "binding energy of the lowest pair, eV": {"r²SCAN": -0.12, "PBEsol": -0.11, "RPBE": -0.1, "optB86b-vdW": -0.11}, "activation energy at a fixed concentration of vacancies, eV": {"r²SCAN": 1.4, "PBEsol": 1.43, "RPBE": 1.3, "optB86b-vdW": 1.35}, "the path's highest hop that moves the guest": {"in which": "the guest moves 2.67 Å", "its top over the lowest pair, eV": {"r²SCAN": 1.28, "PBEsol": 1.33, "RPBE": 1.2, "optB86b-vdW": 1.25}}, "directions": "That barrier is for travel within the (0 0 1) plane or any equivalent. A vacancy that goes further than 5.2 Å from the guest wasn't tried, and might open more directions at that barrier.", "migration barrier in all three dimensions (an upper bound), eV": {"r²SCAN": 1.44, "PBEsol": 1.48, "RPBE": 1.36, "optB86b-vdW": 1.38}, "agreement": "r²SCAN, PBEsol, RPBE and optB86b-vdW put the migration barrier from 1.20 to 1.33 eV, a spread of 10% of r²SCAN's value."}, "rates": {"about": "Each is log₁₀ of a rate in s⁻¹, as ν exp(−E/kT) with that functional's energy. ν is 2.8 THz, the frequency in a sine-shaped well of the limiting hop's r²SCAN height, length and mass. That leaves out the entropy and the number of equivalent hops, which can add two or more decades, and an error of 0.1 eV is 0.75 decades at 400 °C.", "one pair's passages over the highest saddle": {"100 °C": {"r²SCAN": -4.9, "PBEsol": -5.5, "RPBE": -3.7, "optB86b-vdW": -4.4}, "400 °C": {"r²SCAN": 2.8, "PBEsol": 2.5, "RPBE": 3.5, "optB86b-vdW": 3.1}, "800 °C": {"r²SCAN": 6.4, "PBEsol": 6.2, "RPBE": 6.8, "optB86b-vdW": 6.6}}}, "the lowest form, in r²SCAN": {"form": "The guest is on a site of Al, 0.02 Å from its centre. Empty site: Al (4.8 Å from the guest).", "guest's nearest atoms' distances, Å": {"Al": [2.67, 2.67, 2.67, 2.68, 2.72, 2.74, 2.74, 2.75], "Nb": [2.85, 2.88, 2.91, 2.91]}, "guest's Bader charge, e": -0.86, "guest's Bader volume, Å³": 16.5, "guest's moment, μB": 1.75, "relaxation volume, Å³": -4.5, "atoms around the guest (x y z from it, Å)": "Al -1.89 1.88 -0.01; Al 1.88 1.89 -0.02; Al 1.89 -1.89 -0.02; Al -1.90 -1.90 0.03; Al -0.01 -1.86 -1.98; Al 1.87 0.01 2.00; Al -1.87 -0.02 2.00; Al 0.00 1.87 -2.02; Nb 0.03 -1.90 2.12; Nb -0.01 1.94 2.13; Nb -1.94 0.00 -2.17; Nb 1.94 0.00 -2.17"}, "the highest saddle, in r²SCAN": {"on a hop in which": "the guest moves 2.67 Å", "guest's nearest atoms' distances, Å": {"Al": [2.52, 2.52, 2.85, 2.85, 2.85, 2.85], "Nb": [2.66, 2.66]}, "guest's Bader charge, e": -0.56, "guest's Bader volume, Å³": 17.9, "guest's moment, μB": 2.02, "relaxation volume, Å³": -3.0, "atoms around the guest (x y z from it, Å)": "Al -0.93 0.93 2.15; Al 0.93 -0.93 -2.15; Nb 0.99 -0.99 2.25; Nb -0.99 0.99 -2.25; Al -0.84 2.73 0.01; Al -2.73 0.85 0.01; Al 0.85 -2.73 -0.01; Al 2.73 -0.85 -0.01"}, "path": {"about": "Energies here are r²SCAN's with the quicker settings, over form A, which is the lowest with the final ones. These hops can be repeated without end, and each round advances the guest by 1.92 Å along [0 1 0] on average.", "forms": {"A": {"energy, eV": 0.0, "form": "The guest is on a site of Al, 0.02 Å from its centre. Empty site: Al (4.8 Å from the guest)."}, "B": {"energy, eV": 0.15, "form": "The guest is on a site of Al, 0.08 Å from its centre. Empty site: Al (2.9 Å from the guest)."}, "C": {"energy, eV": 0.57, "form": "The guest is on a site of Al, 0.02 Å from its centre. Empty site: Al (2.7 Å from the guest)."}}, "hops": [{"from": "B", "to": "C", "in which": "an atom of Al moves 2.49 Å", "top, eV": 1.0}, {"from": "C", "to": "C", "in which": "the guest moves 2.67 Å", "top, eV": 1.28}, {"from": "C", "to": "B", "in which": "an atom of Al moves 2.49 Å", "top, eV": 1.0}]}, "run_times": ["r²SCAN relaxation of the perfect supercell, in our DFT code (108 atoms): 38 s on 16 vCPUs (AMD EPYC).", "r²SCAN single points at the full cutoff, on the fine mesh with a search for lower electronic states, and on the coarse mesh, in our DFT code, 10 runs (107 to 108 atoms): 28 to 43 s each on one H100.", "single points in PBEsol, RPBE, optB86b-vdW, in our DFT code, 4 runs (107 to 108 atoms): 9 to 132 s each on one H100.", "relaxations of a reference crystal or molecule in each functional, in our DFT code, 8 runs (1 to 4 atoms): 6 to 61 s each on 8 vCPUs (AMD EPYC, AMD EPYC 9755, Intel Xeon).", "a search for forms and paths with the learned potential PET-OMat-S 1.0, which only proposes structures (107 atoms): 530 s on 8 vCPUs (AMD EPYC).", "a stretch of the search for the lowest path, which is many r²SCAN relaxations and elastic bands, in our DFT code (107 atoms): 376 s on one H100.", "a search for single sites' forms with the learned potential PET-OMat-S 1.0, which only proposes structures, 2 runs (107 to 108 atoms): 75 to 276 s each on 4 vCPUs (AMD EPYC, Intel Xeon).", "r²SCAN relaxations of one site, in our DFT code, 2 runs (107 to 108 atoms): 128 to 511 s each on 8 vCPUs (AMD EPYC, AMD EPYC 9755)."]}